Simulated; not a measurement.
{"formula": "TlBa2MnCl8", "space_group": "P-1", "property": "effective masses", "method": {"name": "r²SCAN+U+rVV10 without spin–orbit coupling or phonons, as the bare bands' conductivity masses, averaged over each edge's carriers at 300 K", "program": "The DFT code and BoltzTraP2 26.3.1"}, "notes": ["A carrier's mass is the harmonic mean over directions.", "The distance to the next band is the least at one k-point, among the states within 0.1 eV of the edge.", "A density-of-states mass is that of one band with both spins which would hold as many carriers.", "The moments are held in their order, which a real crystal may have lost at 300 K. Another order, even of nearly the same energy, can halve or double a heavy mass.", "These masses can depend strongly on the U, and with the same U two codes differed by a quarter in one of our tests. Real carriers in such a crystal may hop as small polarons, which are left out.", "Coordinates of k are in the reciprocal axes of the conventional cell.", "The remaining notes are on the crystal's structure and ground state.", "In our tests on five chlorides and bromides, the gap in r²SCAN with a U was up to 1.5 eV too narrow.", "r²SCAN+U+rVV10 can choose the wrong magnetic order, or give one to a crystal that really has none."], "caution": "Some of these results are doubtful; see the notes after them.", "values": {"electron_mass_mₑ": 21, "electron_masses_by_direction_mₑ": {"at 20° from [01−1]": 16, "at 15° from a": 23, "at 14° from [011]": 31}, "electron_density_of_states_mass_mₑ": 7.6, "effective_density_of_conduction_states_at_300_K_per_cm3": 5.2e+20, "conduction_bottom_at": "near k = (0.27, 0.37, 0.38)", "distance_to_the_next_conduction_band_of_its_spin_eV": 3.24, "distance_to_the_conduction_bottom_of_the_other_spin_eV": 2.37, "hole_mass_mₑ": 1.8, "hole_masses_by_direction_mₑ": {"at 3° from [110]": 0.63, "at 8° from [1−10]": 16, "at 5° from the normal to the ab plane": 49}, "hole_density_of_states_mass_mₑ": 6.1, "effective_density_of_valence_states_at_300_K_per_cm3": 3.8e+20, "valence_top_at": "near k = (0.19, 0.28, 0.05)", "distance_to_the_next_valence_band_of_its_spin_eV": 0.05, "distance_to_the_valence_top_of_the_other_spin_eV": 0.02}, "structure": {"cell": {"a": 6.828, "b": 5.867, "c": 8.72, "alpha": 73.76, "beta": 88.78, "gamma": 84.62}, "sites": [["Tl", "1a", 0, 0, 0], ["Ba", "2i", 0.479, 0.3255, 0.2868], ["Mn", "1b", 0, 0, 0.5], ["Cl", "2i", -0.0101, 0.3202, 0.2732], ["Cl", "2i", 0.2913, 0.7934, 0.3719], ["Cl", "2i", 0.2286, 0.1625, 0.6169], ["Cl", "2i", 0.6345, 0.7227, 0.0303]], "relaxed_in": "r²SCAN+U+rVV10 (U = 1.7 eV on Mn)", "starting_structure": "a calculated one from the Alexandria database"}, "ground_state": {"method": "r²SCAN+U+rVV10", "program": "dft", "energy_above_hull_meV_per_atom": 84, "magnetic_order": "ferromagnetic", "kind_of_order_is_decided_in_this_method": false}, "notes_on_the_results": {"notes": ["The gap of these bands, 0.93 eV, is well under HSE06's, 1.82, but HSE06 can overstate the gaps of such compounds, so either may be the nearer.", "The remaining notes are on the crystal's structure and ground state.", "The crystal's relaxation moved far from the starting structure.", "The magnetic order is undecided, since the lowest states are too close to rank with confidence."], "on_the_method": {"known_error": "We have no test on magnets or on bands as narrow as its electrons', whose masses depend strongly on the functional and the U, and whose real carriers often hop as small polarons."}}, "run_times": {"this_property": ["r²SCAN+U+rVV10 single point with band energies, 6 runs (12 atoms, 144 k-points, spin-polarised): from 31 s (bands at 2 k-points) to 76 s (bands at 320 k-points) on 16 vCPUs (Intel Xeon), summing to 5.0 min.", "BoltzTraP2, band interpolation and Boltzmann transport (12 atoms, 6 bands, 617 irreducible k-points): 12 s on 4 vCPUs (AMD EPYC).", "Together these used 81 vCPU-minutes."]}}